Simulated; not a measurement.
{"formula": "Rb2LiCrBr6", "space_group": "P-3m1", "property": "band gap", "method": {"name": "HSE06, without phonons or spin–orbit coupling", "program": "dft", "known_error": "In our tests on 44 magnetic insulators of 3d metals, HSE06 missed the measured gap, mostly an edge of absorption, by 0.7 eV on average, and was usually too wide."}, "notes": ["Whether the gap is direct is judged in the zone of the magnetic cell, which is twice as large as the crystal's primitive cell and folds its bands.", "Excitations within a partly filled d shell can absorb light far below this gap.", "The remaining notes are on the crystal's structure and ground state.", "r²SCAN+U+rVV10 can choose the wrong magnetic order, or give one to a crystal that really has none."], "structure": {"cell": {"a": 7.294, "c": 6.29}, "sites": [["Rb", "2d", "1/3", "2/3", 0.2646], ["Li", "1a", 0, 0, 0], ["Cr", "1b", 0, 0, 0.5], ["Br", "6i", 0.1626, 0.8374, 0.733]], "relaxed_in": "r²SCAN+U+rVV10 (U = 1 eV on Cr)", "starting_structure": "a calculated one, made by putting other elements into a structure from the Materials Project or the Crystallography Open Database and relaxing it with the learned potential PET-OMat"}, "values": {"band_gap_eV": 3.01, "gap_type": "indirect", "least_direct_gap_eV": 3.11, "sizes_of_the_largest_moments_within_atomic_spheres_μB": {"Cr": 2.92}}, "ground_state": {"method": "r²SCAN+U+rVV10", "program": "dft", "energy_above_hull_meV_per_atom": 0, "band_gap_eV": 2.12, "magnetic_order": "antiferromagnetic"}, "run_times": {"this_property": ["HSE06 single point with band energies (20 atoms, 18 k-points, bands at 5 k-points, spin-polarised): 2.8 min on 32 vCPUs (Intel Xeon)."]}}